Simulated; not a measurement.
{"formula": "ScF3", "space_group": "Pm-3m", "property": "phonon spectrum", "method": {"name": "harmonic phonons by finite displacements in r²SCAN", "program": "Our DFT code for the forces and phonopy 4.13 for the interpolation, with our own scripts for the force constants and sums", "known_error": "In our tests of r²SCAN, 11 of 136 crystals with a measured structure had an imaginary mode, and in 7 crystals whose lowest mode was at 20i to 73i cm⁻¹, VASP's lay within 9 cm⁻¹ of it."}, "notes": ["The force constants are from frozen waves at 14 distinct wavevectors, on a superlattice that is at least 22 Å across.", "The LO–TO splitting is from Born charges and ε∞ found by perturbation theory in our DFT code with r²SCAN.", "The optical frequencies at Γ are without the shift of the longitudinal modes.", "The zone's boundary is listed only where a wave doubles the cell.", "The dispersion's lines are in the reciprocal axes of the conventional cell, and run from Γ up to the wave that doubles the primitive cell. A point with * is interpolated, which is least sure for the lowest branches, and can make a real mode imaginary. At ζ = 0 the longitudinal modes have their shift for that direction.", "A negative frequency is an imaginary one.", "The remaining notes are on the crystal's structure and ground state.", "The gap of a halide in r²SCAN is typically 25 to 35% too narrow, by our tests."], "caution": "Some of these results are doubtful; see the notes after them.", "structure": {"cell": {"a": 4.03}, "sites": [["Sc", "1a", 0, 0, 0], ["F", "3d", 0.5, 0, 0]], "relaxed_in": "r²SCAN", "starting_structure": "a measured one from the Crystallography Open Database"}, "values": {"has_imaginary_modes": true, "most_imaginary_frequency_cm-1": -17, "most_imaginary_at": "R", "highest_frequency_cm-1": 672, "optical_frequencies_at_gamma_cm-1": [133, 133, 133, 198, 198, 198, 468, 468, 468], "highest_longitudinal_frequency_at_gamma_cm-1": 672, "frequencies_at_zone_boundary_cm-1": {"R": [-17, -17, -17, 243, 243, 243, 393, 393, 393, 464, 464, 644], "M": [-16, 114, 157, 157, 167, 167, 248, 414, 414, 464, 465, 619], "X": [62, 62, 140, 168, 168, 176, 176, 176, 452, 466, 466, 587]}, "dispersion_cm-1": {"(ζ, 0, 0)": {"ζ = 0": [0, 0, 0, 134, 134, 134, 198, 198, 258, 468, 468, 672], "ζ = 1/8*": [27, 27, 95, 134, 137, 137, 197, 197, 275, 468, 468, 667], "ζ = 1/4": [47, 47, 137, 145, 145, 151, 192, 192, 334, 467, 467, 645], "ζ = 3/8*": [59, 59, 139, 158, 158, 171, 183, 183, 411, 465, 465, 609], "ζ = 1/2": [62, 62, 140, 168, 168, 176, 176, 176, 452, 466, 466, 587]}, "(ζ, ζ, 0)": {"ζ = 0": [0, 0, 0, 134, 134, 134, 198, 198, 258, 468, 468, 672], "ζ = 1/8*": [40, 88, 104, 129, 139, 147, 196, 221, 276, 469, 469, 667], "ζ = 1/4": [74, 98, 139, 145, 151, 186, 196, 297, 329, 466, 474, 651], "ζ = 3/8*": [55, 102, 153, 155, 163, 174, 235, 376, 388, 464, 473, 630], "ζ = 1/2": [-16, 114, 157, 157, 167, 167, 248, 414, 414, 464, 465, 619]}, "(ζ, ζ, ζ)": {"ζ = 0": [0, 0, 0, 134, 134, 134, 198, 198, 258, 468, 468, 672], "ζ = 1/8": [90, 90, 116, 124, 148, 148, 221, 221, 277, 470, 470, 668], "ζ = 1/4": [95, 100, 100, 194, 194, 196, 288, 288, 323, 473, 473, 659], "ζ = 3/8": [50, 59, 59, 230, 230, 233, 360, 360, 372, 471, 471, 649], "ζ = 1/2": [-17, -17, -17, 243, 243, 243, 393, 393, 393, 464, 464, 644]}}, "density_of_states": {"bin_width_cm-1": 40, "percent_of_modes": [1, 6, 13, 12, 13, 12, 4, 3, 3, 4, 4, 17, 0, 0, 0, 4, 4], "percent_imaginary": 0.2}, "mean_frequency_cm-1": null, "zero_point_energy_meV_per_atom": null, "vibrational_entropy_J_per_K_mol_atoms": null, "isochoric_heat_capacity_J_per_K_mol_atoms": null}, "measured": ["The measured highest infrared-active phonon that isn't an LO mode is 520 cm⁻¹, by infrared absorption (Piskunov et al., Physical Review B, 2016).", "A measured frequency includes anharmonicity, which a harmonic one leaves out, and a mode that the measurement doesn't see can lie higher."], "ground_state": {"method": "r²SCAN", "program": "our DFT code", "energy_above_hull_meV_per_atom": 0, "magnetic_order": "none"}, "notes_on_the_results": {"notes": ["There are imaginary modes at 3 of the 14 wavevectors that were calculated. The lowest calculated mode is 17i cm⁻¹ at R. It has 100% of its kinetic energy on F. F moves furthest. So the crystal would probably distort at 0 K, unless zero-point motion prevents it. Heat can make such a structure stable, which harmonic phonons can't show.", "The sums over the modes don't count as values, since they need every mode to be real. With every imaginary mode, which is 0.2% of all, taken as a real one of the same size, the sums over the zone give a mean frequency of 276 cm⁻¹, a zero-point energy of 51.4 meV per atom, and at 298 K an entropy of 25.6 and a heat capacity of 20.9 J/(K·mol of atoms). The lowest gap in the spectrum runs from 452 to 464 cm⁻¹."]}, "run_times": {"this_property": ["Our DFT code, r²SCAN single point, 33 runs: from 4 s (4 atoms, 128 k-points) to 44 s (32 atoms, 16 k-points) on 4 vCPUs (AMD EPYC), summing to 13 min.", "Our DFT code, r²SCAN DFPT permittivity and Born charges with their ground state (4 atoms, 128 k-points, further k-points of its own for the field's response): 6 s on 4 vCPUs (Intel Xeon Platinum 8488C).", "phonopy, phonon spectrum and thermal properties from given force constants (4 atoms): 2 s on 4 vCPUs (AMD EPYC).", "phonopy, phonon density of states from given force constants (4 atoms): 3 s on 4 vCPUs (AMD EPYC).", "phonopy, phonon dispersion from given force constants (4 atoms): 1 s on 4 vCPUs (AMD EPYC).", "Together these used 51 vCPU-minutes."]}}